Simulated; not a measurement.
{"formula": "As2S3", "space_group": "P2_1/c", "property": "relaxed structure and ground state", "method": {"name": "r²SCAN0", "program": "dft", "in_general": "The crystal is relaxed with density functional theory in a plane-wave PAW code, using r²SCAN0, a hybrid of r²SCAN with a quarter of exact exchange, with spin. DFT starts from a learned potential's guess (PET-MAD or PET-OMat) where that lies near the starting structure, and from the starting structure too where the guess goes far. A few collinear magnetic orders are tried wherever a moment survives, and the relaxation keeps the starting symmetry unless such an order lowers it. All this is at 0 K, for perfectly ordered crystals, without zero-point energy, spin–orbit coupling, a Hubbard U or long-range dispersion forces. Here r²SCAN relaxes each crystal first and searches its magnetic orders. r²SCAN0 then relaxes it again on a coarser k-mesh, and its energy is corrected to the usual mesh by the change that r²SCAN shows between the two. In HSE06, where we tested it, that leaves an error of about 2 meV per atom in an insulator, and up to 20 in a metal. Where both functionals give a crystal no moments and a gap of over 0.15 eV, and r²SCAN shows that the coarser mesh displaces its structure, that is corrected in the same way."}, "values": {"volume_Å3_per_atom": 26.02, "density_g_per_cm3": 3.14, "formation_energy_eV_per_atom": -0.17, "band_gap_eV": 3.97, "least_direct_gap_eV": 4.07, "magnetic_order": "none"}, "structure": {"cell": {"a": 4.543, "b": 10.191, "c": 12.092, "beta": 111.65}, "sites": [["As", "4e", 0.0821, 0.3104, 0.2316], ["As", "4e", 0.3694, 0.1791, 0.0193], ["S", "4e", 0.0436, 0.719, 0.1212], ["S", "4e", 0.167, 0.1182, 0.1561], ["S", "4e", 0.3916, 0.6324, 0.9025]], "relaxed_in": "r²SCAN0", "starting_structure": "a measured one from the Crystallography Open Database", "before_relaxation": {"space_group": "P2_1/c", "cell": {"a": 4.256, "b": 9.577, "c": 12.191, "beta": 109.75}, "sites": [["As", "4e", 0.098, 0.3083, 0.2353], ["As", "4e", 0.374, 0.1788, 0.0132], ["S", "4e", 0.0634, 0.7065, 0.1223], ["S", "4e", 0.1627, 0.1028, 0.1526], ["S", "4e", 0.3934, 0.6213, 0.9015]]}}, "measured": ["Measured at an unlisted temperature: a = 4.256 Å, b = 9.577 Å, c = 12.191 Å and β = 109.75° (Mullen and Nowacki, Zeitschrift für Kristallographie 136, 48, 1972; COD 9008211). The relaxed volume is 11.3% larger. In the measured cell, the relaxed fractional coordinates put every atom within 0.16 Å of its measured place."], "notes_on_the_results": {"notes": ["Relaxed As₂S₃: space group P2_1/c, 20 atoms in the primitive cell, 26.02 Å³ per atom, 3.14 g/cm³", "Neighbours: As1 has 3 S (1 at 2.24, 1 at 2.25 and 1 at 2.26 Å) [AsS₃ trigonal pyramid]. As2 has 3 S (1 at 2.24, 1 at 2.26 and 1 at 2.27 Å) [AsS₃ trigonal pyramid]. S1 has 2 As at 2.26 and 2.27 Å (91° apart). S2 has 2 As at 2.25 and 2.26 Å (104° apart). S3 has 2 As at 2.24 Å (106° apart).", "The strongest bonds, judged by their lengths, form layers, and the shortest contact between those is S–S at 3.48 Å.", "DFT ends in this structure both from the starting structure and from a learned potential's guess.", "Formation energy: −0.170 eV per atom, from grey As (space group R-3m) and orthorhombic S₈ (space group Fddd).", "Magnetism: no moments.", "r²SCAN had relaxed the crystal to 25.71 Å³ per atom.", "Band gap (r²SCAN0): 3.97 eV, indirect, from a point near k = (0.41, 0, 0.03) to a point near k = (0.06, 0.27, −0.23). The least direct gap is 4.07 eV, at Γ. On this structure r²SCAN's gap is 2.44 eV, and its least direct gap is 2.58 eV. Here k is in the reciprocal axes of the conventional cell."]}, "run_times": {"this_calculation": ["r²SCAN single point, 3 runs (20 atoms): from 21 s (12 k-points) to 2.3 min (20 k-points, spin-polarised) on 4 vCPUs, summing to 3.8 min.", "r²SCAN single point (20 atoms, 84 k-points): 13 s on 16 vCPUs (Intel Xeon).", "r²SCAN relaxation, 3 runs (20 atoms): from 34 s (12 k-points, 7 steps) to 53 s (84 k-points, 2 steps) on 16 vCPUs (Intel Xeon), summing to 2.2 min.", "r²SCAN relaxation (20 atoms, 12 k-points, 6 steps): 2.8 min on 4 vCPUs (Intel Xeon).", "r²SCAN0 relaxation (20 atoms, 12 k-points, 9 steps): 21 min on 16 vCPUs (AMD EPYC).", "r²SCAN single point with band energies, 3 runs (20 atoms, 20 k-points): from 8 s (bands at 29 k-points) to 32 s (bands at 76 k-points) on 16 vCPUs, summing to 56 s.", "r²SCAN0 single point with band energies (20 atoms, 20 k-points, bands at 3 k-points): 2.0 min on 16 vCPUs (AMD EPYC).", "Together these used 7.5 vCPU-hours."]}}